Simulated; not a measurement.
{"formula": "ScCoNiP2", "space_group": "I-4m2", "property": "optical response and colour of a metal", "method": {"name": "r²SCAN", "program": "dft", "known_error": "In our tests on 21 metals, its reflectance near 633 nm missed the measured one by 4 percentage points in the median, but by 19 to 28 in copper, TiN and AuAl₂, and in an earlier test by 38 in VN."}, "notes": ["The spectrum is that of independent particles, without local fields or spin–orbit coupling. The free electrons' damping isn't calculated, but taken as 0.1 eV. The transitions between bands are smeared by 0.1 eV, and their lifetimes, which would smooth peaks and dips, are left out.", "A reflectance is a flat surface's at normal incidence, and the colour is that of its mirror reflection in daylight. They and ε are means over polarisations. The film is free-standing and has that mean ε, and the sunlight is AM1.5G. The sphere is far smaller than the wavelength, and a value for a range is a mean over photon energy.", "These are the figures of the magnetic order that is given, and can change much with that order. The plasma energy and colour can be far off if the moments are false.", "The lowest plasmon is taken as the first energy at which ε₁ rises through zero with an ε₂ under 2, or under 5 if that zero is sharp. The strongest peak of energy loss can lie far higher. Over 8 eV ε₁ often grazes zero, so the plasmon can be many eV wide, and another zero could have counted. Its energy hasn't been tested against measurement.", "The remaining notes are on the crystal's structure and ground state.", "r²SCAN puts the magnetic metals Cr, Fe and Co too low in energy beside many of their compounds, so one that has been made can seem unstable, most of all where that element is among its competing phases.", "r²SCAN can give a metal moments that are too large, or that the real one lacks, and can choose the wrong order."], "values": {"unscreened_plasma_energy_of_free_electrons_eV": 2.12, "least_unscreened_plasma_energy_over_polarisations_eV": 1.82, "polarisation_of_plasmon_and_onset": "along c", "lowest_plasmon_eV": 19.66, "interband_onset_eV": null, "reflectance_percent": {"450 nm": 48, "550 nm": 48, "633 nm": 55, "650 nm": 55}, "permittivity_at_633_nm": {"ε1": -0.55, "ε2": 21}, "interband_ε2": {"0.5 eV": 44, "0.75 eV": 63, "1 eV": 35, "1.25 eV": 29, "1.5 eV": 30, "2 eV": 20, "3 eV": 12, "5 eV": 9.2}, "plasmonic_quality_−ε1/ε2_at_633_nm": 0.03, "colour_CIELAB": {"L*": 76, "a*": 3, "b*": 2, "C*": 3}, "sunlight_absorbed_by_an_opaque_piece_percent": 44, "daylight_through_a_10_nm_film_percent": 26, "width_of_hyperbolic_range_eV": 0.0, "absorption_of_a_small_sphere_in_water_um2_per_um3": {"400 to 700 nm": 16, "700 to 1350 nm": 4.4}, "mean_interband_ε2_from_800_to_2500_nm": 42}, "structure": {"cell": {"a": 3.697, "c": 9.349}, "sites": [["Sc", "2a", 0, 0, 0], ["Co", "2c", 0, 0.5, 0.25], ["Ni", "2d", 0, 0.5, 0.75], ["P", "4e", 0, 0, 0.3819]], "relaxed_in": "r²SCAN", "starting_structure": "a calculated one from the Alexandria database"}, "ground_state": {"method": "r²SCAN", "program": "dft", "energy_above_hull_meV_per_atom": 35, "magnetic_order": "antiferromagnetic"}, "notes_on_the_results": {"notes": ["The free electrons' plasma energy is 2.12 eV (1.8 across c and 2.6 along c). The plasmon is given for light polarised along c, where the crystal conducts best. That polarisation's ε₁ first rises through zero at 0.27 eV, but with an ε₂ of 88 that is too damped to count as a plasmon. The lowest zero that is sharp, or has little loss, is the plasmon at 19.66 eV.", "Up to 8 eV, the mean ε₂ of the transitions between bands has local peaks of 70 at 0.7 eV and 9.8 at 6.4 eV. For light polarised along c, the ε₂ of the transitions between bands is already over 1 at 0.3 eV, the lowest energy that is looked at, so no onset is given. A clear window, in which it stays under 1 just above the plasmon, is looked for only where the plasmon lies under 5 eV.", "At 633 nm, depending on the polarisation, it reflects 56% across c and 52% along c, a contrast of 4 points.", "The absorption of a small sphere of it in water has no strong, clear peak between 0.5 and 5 eV, but rises to 44 μm² per μm³ by 5 eV. The sphere's plasmon needs ε₁ near −3.5 and a small ε₂.", "From 0.71 eV to 1.93 eV, ε₁ is negative for one polarisation and positive for another, and that is the widest of several such stretches. But to count as hyperbolic it has to be larger in size than ε₂ in both, and no such range is 0.05 eV wide. Within that stretch it comes nearest at 1.20 eV, where ε is 17 + 29i across c and −17 + 31i along c."]}, "run_times": {"this_property": ["r²SCAN single point with independent-particle optics (10 atoms, 784 k-points, 196-point k-mesh for the optics, 128 bands, k·p interpolation between the k-points, spin-polarised): 68 s on 16 vCPUs (AMD EPYC)."]}}